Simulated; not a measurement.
{"formula": "Sr2PtBr", "space_group": "P2_1/m", "property": "relaxed structure and formation energy", "method": {"name": "r²SCAN+rVV10", "program": "our DFT code"}, "notes": ["A learned potential took the relaxation's first steps, and DFT finished it. No distortion of lower symmetry was looked for, except any that an order of spins or orbitals brings, so the crystal may be unstable against one.", "The values with spin–orbit coupling rest on a further run, with no atom moved. All the others leave it out. In our tests on six compounds, our DFT code and VASP differed by 0.01 eV per atom on average in the coupling's effect on the formation energy.", "The hull is built from a list of measured and predicted phases of these elements, in the same method. Most of those were relaxed by a learned potential and then loosely by DFT, which in a few left the potential's cell as it was.", "In our tests the cohesive energies of 22 transition metals missed by 0.4 eV per atom on average, and a compound carries its elements' errors in proportion.", "The states at the Fermi level are averaged over about 0.1 eV.", "A label such as Sr1 counts that element's sites, in the structure's order.", "The formation energy is relative to fcc Sr (ferromagnetic in r²SCAN+rVV10, unlike the real metal; the moments lower that metal by about 8 meV per Sr atom), fcc Pt and solid Br₂.", "Our list of phases has no other structure of this formula, so none was compared."], "values": {"formation_energy_eV_per_atom": -1.382, "energy_above_hull_meV_per_atom": 7, "cohesive_energy_eV_per_atom": 4.26, "band_gap_eV": 0.0, "states_at_fermi_level_per_eV_per_atom": 0.38, "unenhanced_sommerfeld_coefficient_mJ_per_K2_per_mol_of_atoms": 0.89, "density_g_per_cm3": 6.32, "volume_Å3_per_atom": 29.59, "magnetic_order": "none", "formation_energy_with_spin_orbit_eV_per_atom": -1.356, "band_gap_with_spin_orbit_eV": 0.0, "states_at_fermi_level_with_spin_orbit_per_eV_per_atom": 0.39, "dimensions_of_bonding": 3, "is_polar": false, "nearest_neighbours_Å": {"Pt–Pt": 2.89, "Sr–Pt": 3.04, "Sr–Br": 3.3}, "neighbours": {"Sr1": "4 Pt (2 at 3.08, 1 at 3.19 and 1 at 3.20 Å), 2 Br at 3.35 Å and 2 Sr at 3.73 Å", "Sr2": "3 Pt (2 at 3.04 and 1 at 3.25 Å) and 4 Br (1 at 3.30, 2 at 3.33 and 1 at 3.37 Å)", "Pt": "2 Pt at 2.89 Å and 7 Sr at 3.04 to 3.25 Å", "Br": "6 Sr at 3.30 to 3.37 Å"}, "lowest_mixture_of_other_formulas": [{"formula": "Sr3Pt2", "space_group": "R-3", "share_of_atoms": 0.625, "formation_energy_eV_per_atom": -0.769, "structure_is_from": "the Materials Project"}, {"formula": "SrBr2", "space_group": "P4/n", "share_of_atoms": 0.375, "formation_energy_eV_per_atom": -2.424, "structure_is_from": "the Materials Project"}], "energy_above_that_mixture_meV_per_atom": 7}, "structure": {"cell": {"a": 6.151, "b": 4.44, "c": 8.826, "beta": 100.86}, "sites": [["Sr", "2e", 0.1755, 0.25, 0.1432], ["Sr", "2e", 0.2997, 0.25, 0.7176], ["Pt", "2e", 0.6484, 0.25, 0.0437], ["Br", "2e", 0.7654, 0.25, 0.5681]], "relaxed_in": "r²SCAN+rVV10", "before_relaxation": {"source": "a guess, made by putting other elements into another crystal's structure, and relaxing or resizing it with learned potentials", "space_group": "P2_1/m", "cell": {"a": 6.185, "b": 4.456, "c": 8.819, "beta": 100.11}, "sites": [["Sr", "2e", 0.1799, 0.25, 0.1398], ["Sr", "2e", 0.2981, 0.25, 0.7155], ["Pt", "2e", 0.65, 0.25, 0.0476], ["Br", "2e", 0.7653, 0.25, 0.5769]]}}, "notes_on_the_results": {"notes": ["Through its 2 Br, Sr1 shares an edge with 1 Sr, and corners with 8 Sr (Sr–Br–Sr 71 to 179°). Through its 4 Br, Sr2 shares edges with 5 Sr, and corners with 10 Sr (Sr–Br–Sr 71 to 179°). That count leaves out Pt.", "The relaxed crystal is itself among the listed phases, one built by analogy with a form of Sr₂GaBr.", "No moments survive from a start with parallel spins."], "on_the_method": {"known_error": "On compounds with a large volume per atom in our tests, it missed measured formation enthalpies by 0.06 eV per atom and volumes by 1.7% on average. Its competing phases and elements may have used any of our builds. Put on one zero, their energies agreed within 0.13 meV per atom in nine of ten, but about one magnetic run in fifty ended in another state."}}, "run_times": {"relaxation_and_ground_state": ["The learned potential PET-MAD, first guess at the structure, which DFT may not use (8 atoms): 13 s on 4 vCPUs (AMD EPYC).", "Our DFT code, r²SCAN+rVV10 single point, 2 runs (8 atoms): 12 s (144 k-points, light settings) and 16 s (36 k-points, spin-polarised) on 4 vCPUs (Intel Xeon).", "Our DFT code, r²SCAN+rVV10 single point, 2 runs (8 atoms): 9 s (384 k-points) and 14 s (144 k-points, spin-polarised, light settings) on 16 vCPUs (Intel Xeon).", "Our DFT code, r²SCAN+rVV10 relaxation (8 atoms, 168 k-points, 6 steps): 26 s on 16 vCPUs (Intel Xeon).", "Our DFT code, r²SCAN+rVV10 single point with band energies (8 atoms, 210 k-points, bands at 272 k-points): 7 s on 16 vCPUs (AMD EPYC).", "Our DFT code, r²SCAN+rVV10 single point with density of states (8 atoms, 80 k-points, 640-point k-mesh for the density of states): 5 s on 16 vCPUs (AMD EPYC).", "Our DFT code, r²SCAN+rVV10+SOC single point with density of states (8 atoms, 80 k-points, 640-point k-mesh for the density of states): 36 s on 16 vCPUs (Intel Xeon).", "Together these used 29 vCPU-minutes."]}}